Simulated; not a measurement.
{"film": "amorphous In–Sn oxide (In:Sn = 5:1)", "defect": "an oxygen vacancy", "series": "Oxygen vacancies in amorphous In–Sn oxide (In:Sn = 5:1), from site to site", "method": "Plane-wave PAW DFT in our DFT code, at the one k-point (¼, ¼, ¼) and at the film's own fixed lattice. r²SCAN found the structures, with the middle of a smooth cutoff at 330 eV in the searches and then at 540 eV. HSE06, DD-PBE0 and HISS are single points at those structures, at 510 eV. DD-PBE0 has 1/ε∞ = 0.242 of exact exchange, by the film's calculated ε∞, and HISS is a double range-separated hybrid. An even number of electrons was relaxed without spin, and then tested for a lower magnetic state in r²SCAN, but in the hybrids only at saddles with a narrow gap. \"HSE06, relaxed\" is no single point, but has each structure converged again in HSE06. At each charge DFT relaxed starting structures about the site, and for a full shell that stayed there a learned potential proposed more. The lowest form at the site was taken, which needn't be the lowest in the cell. Where hops were searched, it then settled, step by step, into any lower minimum that it reaches with its electrons kept, either over less than 0.2 eV or, if that minimum is no hop away, by a way no higher than its lowest hop. Values are for the settled form unless they say otherwise. A vacancy lies at that O site of the perfect film which is left over when all O are matched to those by the least movement, so it can move while trapped electrons stay on some of the same metals. An ionised one often settles at another site, and its main level then includes that move. Annealing, which wasn't done, would let an ionised one find lower sites and the glass close up further about it, and so raise its levels. Where no other start held two electrons, some moved metals or an O by 1 to 3 Å to make room for them, and how fast such a form arises is unknown. A formation energy has the Fermi level at the conduction edge, counts O from ½O₂ and H from ½H₂ at rest, and has Kumagai and Oba's correction for a charge's images. A level (q/q′) is the Fermi level at which those charges tie. Levels are counted from the same method's conduction edge in the perfect cell, with its atoms at rest, so a negative one is in the gap and a positive one in the band. That edge is at Γ, from a 2×2×2 mesh. Electrons that spread over more than a quarter of the atoms are the band's, and give no value. Atoms' shares and charges, lengths and harmonic wavenumbers are r²SCAN's. A free energy adds the ideal gas and three modes for each atom that comes or goes, and no other change in the film's vibrations or edges. To see whether the glass itself had relaxed, each full shell's form was undone, with any missing O put back in the best of up to 25 holes. A form one hop away wasn't, and may include such a gain. It's the end of one of the lowest few hops, and others may end lower. A metal counts as bonded to O and to H within 2.65 and 2.45 Å for In and 2.6 and 2.35 Å for Sn. A bond to O is broken or made if it passes that by 0.15 Å on both sides. Coordinates are in Å from the O, the vacant site, the H or the middle of two H.", "film's_making": "The film is modelled by 6 cubic and periodic cells of 155 atoms, with no surface and no hydrogen of their own. They're fully oxidised (In at +3, Sn at +4), so no cation dopes them, and they have no carriers. A learned potential cooled each from a melt, at 30 K/ps from 1,900 to 700 K, at no pressure. Its cations began mixed at random, and cells so small can't show whether they would separate. 3 more of this film's cells were dropped for beginning to crystallise. r²SCAN relaxed the cells to zero pressure, though a cube keeps a shear stress, mostly of 1 to 2 GPa, and aged them: it put a vacancy (neutral, and +2) or a proton at each O, or a hydride beside each metal atom, relaxed, undid that and relaxed again, and kept forms that were over 0.04 eV lower with no O–O or metal–metal bond. A wider search can still find lower ones. A sputtered or ALD film isn't made so, and its structure may differ.", "known_errors": "A random sample of defects was repeated, across some tens of amorphous oxides of In or Sn with various other cations. At the same structures, 34 r²SCAN levels differed in VASP by 0.03 eV, and 70 formation energies by 0.05 (root mean squares; 2 and 4% of the gap). From each method's conduction edge, 136 levels lay on average 0.53 eV higher in r²SCAN than in the RPA with G₀W₀'s edge, and 0.38 higher in HSE06 (20 and 14% of G₀W₀'s gap). DD-PBE0's and HISS's differed from the RPA's by 2 and 4% of it (root mean squares), though their gaps are 19 and 23% wider. None of those was a one-electron level, or that of a hydroxyl's own search. The following tests are of the same methods in amorphous In–Ga–Zn oxides, and not in this film. At 34 sites r²SCAN's search was repeated with twice the effort and another seed. Of their 60 forms, 49 kept their energy within 0.05 eV. Seven came out lower, by up to 0.4 eV (about 30% of r²SCAN's gap), and four higher, by up to 0.75. Forms in five compositions were relaxed again in cells eight times as large, in r²SCAN at the lower cutoff and with no new search. Some bare vacancies then gave their electrons to the band, and fell by 0.4 to 1.5 eV (30% of r²SCAN's gap or more), so the small cell can hold forms that a film wouldn't. They were all three neutral ones whose filled level lay within 0.3 eV of the conduction edge, three of 13 from there to 0.7, and seven of nine at +1 within 0.6, but none of 13 deeper forms. With electrons kept at the defect, 39 levels moved by 0.05 eV (root mean square; 4% of that gap), and 81 formation energies by 0.06, but 20 others, in which more than five atoms move over 0.5 Å, by 0.18 (15%). Where the ionised vacancy barely stays at its site, how far it settles depends on the search. ", "lab_check": "Nothing that this method gives for defects in this film has been checked against measurements. Against six measured amorphous oxides with Sn or Mg, HSE06's gaps were on average 31% too narrow, and HISS's and DD-PBE0's 12 and 15% off (root mean squares). What follows is of the same method in oxides of In, Ga and Zn alone. We found no measured thermodynamic level or formation energy of this defect in an amorphous film, so those and their trends with composition are unchecked. In crystalline ZnO, each method makes the vacancy deep, with no stable +1 charge, as is observed. Its filled level's depth there was 32% (1.0 eV) less than its absorption peak's energy in HSE06, which misses our bar of 0.8 eV, and 9 to 11% less in DD-PBE0 and HISS. With no bar set, 53 neutral vacancies' filled levels in amorphous InGaZnO₄ were compared with the mean optical depths of states in two sorts of transistor, which were put down to vacancies only by comparison with DFT. On average HSE06's were 17 and 31% too shallow, DD-PBE0's 36 and 13% too deep, and HISS's within 15%. HSE06's gap of amorphous InGaZnO₄ is 21% under measured ones, and DD-PBE0's and HISS's are 8 to 9% over.", "cell": {"atoms": "In50 Sn10 O95", "side_Å": 12.69, "film's_density_g/cm³": 6.92}, "site": "cell 6, site 137 (In2Sn2), an O that was chosen at random, apart from its cell's others", "that_O_in_the_perfect_film": {"its_metals_(and_how_many_O_each_has)": "Sn at 2.13 Å (6 O), In at 2.17 Å (5 O), Sn at 2.20 Å (6 O), In at 2.40 Å (7 O)", "Bader_charge_e": -1.32, "electron's_potential_energy_over_the_mean_at_O_eV": -0.47, "atoms_within_3.5_Å_xyz": "O 0.00 0.00 0.00; Sn 1.06 1.61 0.90; In 0.67 -0.45 -2.01; Sn -2.11 -0.62 -0.18; In 0.46 -1.53 1.79; O -1.10 -1.59 -1.78; O 1.11 0.34 2.42; O -1.90 -0.52 1.86; O -0.81 1.09 -2.54; O 2.75 0.99 -0.14; O -2.56 1.43 0.04; In -1.26 2.55 -1.08; O 0.81 2.88 -0.76; O -0.63 2.46 1.82; O 0.55 -3.16 0.34; O 2.45 -1.52 -1.55"}, "cell's_gap_eV": {"r²SCAN": 1.0, "HSE06": 1.96, "DD-PBE0": 2.58, "HISS": 2.93, "HSE06, relaxed": 2.05}, "calculated_static_permittivity_in_the_correction": 17.0, "charges": [{"charge": "+2", "starting_structures": "29, of which 4 went to another place or bonding", "film's_change": {"furthest_move": "O by 1.01 Å", "move_over_0.5_Å": "3 O", "bonds_broken": "2 In–O", "bonds_made": "1 In–O"}, "atoms_within_3.5_Å_xyz": "O -0.72 -1.37 -0.87; In 0.81 -0.36 -1.91; O 2.12 0.49 -0.28; Sn 1.17 1.75 0.96; O 0.93 0.30 2.28; Sn -2.44 -0.72 -0.06; In 0.49 -1.71 1.94; O -1.78 -0.59 1.85; O -0.84 0.97 -2.36; O -2.61 1.36 0.17; In -1.34 2.52 -0.98; O 0.78 2.85 -0.76; O -0.59 2.50 1.72; O 2.40 -1.71 -1.59; O 0.64 -3.30 0.50", "formation_energy_eV": {"r²SCAN": 2.53, "HSE06": 2.54, "DD-PBE0": 3.1, "HISS": 3.64, "HSE06, relaxed": 2.6}, "of_which_the_images'_correction_in_r²SCAN_eV": 0.29, "a_lower_form_one_hop_away": {"hop": "the vacancy moves", "barrier_in_r²SCAN_eV": 0.29, "formation_energy_eV": {"r²SCAN": 2.33, "HSE06": 2.33, "DD-PBE0": 2.89, "HISS": 3.39, "HSE06, relaxed": 2.4}}}, {"charge": "+1", "starting_structures": "4, of which 4 gave electrons to the conduction band", "no_form": "r²SCAN found none here, and the hybrids weren't tried."}, {"charge": "0", "starting_structures": "40, of which 34 gave electrons to the conduction band", "trapped_electrons": {"of_the_highest_filled_level": "Sn with 5 O has 17% (and gains 0.70 e), In with 4 O has 13% (and gains 0.33 e)", "closest_of_those_metals": "Sn–In at 3.03 Å, against 3.59 in the perfect film"}, "film's_change": {"furthest_move": "O by 0.52 Å", "move_over_0.5_Å": "1 O", "bonds_broken": "3 In–O"}, "atoms_within_3.5_Å_xyz": "In 0.71 -0.23 -1.70; Sn 1.13 1.52 0.73; O -0.95 -1.47 -1.29; Sn -2.41 -0.78 -0.12; O 0.97 0.30 2.34; O -1.71 -0.64 1.78; In 0.52 -1.70 2.01; O -0.84 1.08 -2.45; O -2.59 1.31 0.11; In -1.25 2.52 -0.96; O -0.62 2.49 1.59; O 3.02 1.08 -0.12; O 2.43 -1.47 -1.52; O 0.58 -3.18 0.44; O 0.88 3.02 -0.89", "trapped_electrons'_Kohn–Sham_level_eV": {"r²SCAN": -0.09, "HSE06": -0.51, "DD-PBE0": -1.09, "HISS": -0.96, "HSE06, relaxed": -0.72}, "formation_energy_eV": {"r²SCAN": 3.84, "HSE06": 3.61, "DD-PBE0": 3.62, "HISS": 4.11, "HSE06, relaxed": 3.58}}], "level_(+2/0)_from_the_conduction_edge_eV": {"r²SCAN": 0.66, "HSE06": 0.53, "DD-PBE0": 0.26, "HISS": 0.24, "HSE06, relaxed": 0.49}, "that_level_with_the_lower_forms_one_hop_away_eV": {"r²SCAN": 0.76, "HSE06": 0.64, "DD-PBE0": 0.37, "HISS": 0.36, "HSE06, relaxed": 0.59}, "stable_charge_at_the_conduction_edge,_before_any_hop": {"r²SCAN": "+2", "HSE06": "+2", "DD-PBE0": "+2", "HISS": "+2", "HSE06, relaxed": "+2"}, "those_methods_agree_on_it": true, "notes": ["At charge 0, in r²SCAN, the highest filled level lies over the conduction edge or within 0.3 eV of it, so in a larger cell the band may take its electrons.", "At charge 0, r²SCAN's search found a way under 0.2 eV high on which it gives electrons to the conduction band."], "note_on_the_runs": "A run of rough relaxations has up to four, with the time of all and the steps of the longest.", "run_times": ["rough r²SCAN relaxations of a search, in our DFT code, 25 runs (154 to 155 atoms): 73 to 777 s each on 4 vCPUs (AMD EPYC, Intel Xeon).", "relaxations with a learned potential, and not DFT, 2 runs (154 atoms): 6 to 7 s each on one shared H100.", "r²SCAN relaxation and single point, in our DFT code, 3 runs (154 to 155 atoms): 222 to 242 s each on 8 vCPUs (AMD EPYC, Intel Xeon).", "single points in HSE06, DD-PBE0, HISS, with the search for lower states, in our DFT code, 3 runs (154 to 155 atoms): 38 to 41 s each on one H100.", "HSE06 relaxation and single point, in our DFT code, 3 runs (154 to 155 atoms): 22 to 23 s each on one H100.", "the molecule O₂ in each method, in our DFT code (2 atoms): 290 s on 8 vCPUs (AMD EPYC).", "r²SCAN force constants by finite differences, in our DFT code (155 atoms): 228 s on 8 vCPUs (AMD EPYC).", "single points in r²SCAN, HSE06, DD-PBE0, HISS, with the search for lower states, in our DFT code (155 atoms): 3,739 s on 32 vCPUs (Intel Xeon).", "single points in HSE06, with the search for lower states, in our DFT code (155 atoms): 35 s on one H100."]}